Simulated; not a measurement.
{"formula": "YCuAu4Ga2", "space_group": "R-3m", "property": "plasma frequency and Fermi velocity", "method": {"name": "r²SCAN", "program": "The DFT code and BoltzTraP2 26.3.1", "known_error": "In our tests on 28 metals, its plasma frequencies missed the measured ones by 13% in the median and were mostly too high, most of all in the magnets Fe and FeSn, at 1.7 and 2.6 times the measured."}, "notes": ["BoltzTraP2 interpolated the bands from 438 irreducible k-points. The sums over the Fermi surface are at 300 K, without spin–orbit coupling. The plasma frequency is Drude's, unscreened. All electrons are taken to have one mean free path λ, which isn't calculated. Correlations that make electrons heavier are left out."], "values": {"plasma_frequency_eV": 5.89, "rms_fermi_velocity_1e5_m_per_s": 8.81, "resistivity_times_mean_free_path_1e-16_ohm_m2": 12.7, "lowest_plasma_frequency_eV": 4.04, "highest_plasma_frequency_eV": 6.62, "resistivity_times_mean_free_path_along_best_axis_1e-16_ohm_m2": 10.2, "resistivity_times_mean_free_path_along_worst_axis_1e-16_ohm_m2": 24.9}, "structure": {"cell": {"a": 4.39, "c": 25.969}, "sites": [["Y", "3a", 0, 0, 0], ["Cu", "3b", 0, 0, 0.5], ["Au", "6c", 0, 0, 0.1348], ["Au", "6c", 0, 0, 0.3968], ["Ga", "6c", 0, 0, 0.2435]], "relaxed_in": "r²SCAN", "starting_structure": "a calculated one from the Alexandria database"}, "ground_state": {"method": "r²SCAN", "program": "dft", "energy_above_hull_meV_per_atom": 60, "magnetic_order": "none"}, "notes_on_the_results": {"notes": ["The plasma frequency is 6.62 eV in the ab plane and 4.04 along c, with a root mean square of 5.89. On their own k-mesh, these sums have 0.31 states per eV and atom at the Fermi level.", "The resistivity times λ is 10.2 × 10⁻¹⁶ Ω m² in the ab plane and 24.9 along c, with a harmonic mean of 12.7."]}, "run_times": {"this_property": ["r²SCAN single point with band energies, 2 runs (8 atoms, 392 k-points): 11 s (bands at 66 k-points) and 16 s (bands at 144 k-points) on 4 vCPUs (AMD EPYC).", "r²SCAN single point with band energies, 3 runs (8 atoms, 392 k-points): from 13 s (bands at 438 k-points) to 16 s (bands at 320 k-points) on 16 vCPUs (AMD EPYC), summing to 44 s.", "BoltzTraP2, band interpolation and Boltzmann transport, 3 runs (8 atoms, 6 bands): from 11 s (144 irreducible k-points) to 13 s (438 irreducible k-points) on 4 vCPUs (AMD EPYC), summing to 36 s.", "Together these used 16 vCPU-minutes."]}}